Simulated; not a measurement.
{"formula": "NaCoF4", "space_group": "P2_1/c", "property": "effective masses", "method": {"name": "r²SCAN+U without spin–orbit coupling or phonons, as the bare bands' conductivity masses, averaged over each edge's carriers at 300 K", "program": "The DFT code and BoltzTraP2 26.3.1"}, "notes": ["A carrier's mass is the harmonic mean over directions.", "The distance to the next band is the least at one k-point, among the states within 0.1 eV of the edge.", "The moments are held in their order, which a real crystal may have lost at 300 K. Another order, even of nearly the same energy, can halve or double a heavy mass.", "Values are capped at 50 mₑ. A heavier mass is only rough, and the interpolation's noise can make it far too light.", "These masses can depend strongly on the U, and with the same U two codes differed by a quarter in one of our tests. Real carriers in such a crystal may hop as small polarons, which are left out.", "Coordinates of k are in the reciprocal axes of the conventional cell.", "The remaining notes are on the crystal's structure and ground state.", "In our tests on five chlorides and bromides, the gap in r²SCAN with a U was up to 1.5 eV too narrow. We have tested no fluoride, whose gap may be several eV too narrow.", "r²SCAN+U can choose the wrong magnetic order, or give one to a crystal that really has none."], "caution": "Some of these results are doubtful; see the notes after them.", "structure": {"cell": {"a": 5.722, "b": 4.947, "c": 5.589, "beta": 108.87}, "sites": [["Na", "2a", 0, 0, 0], ["Co", "2d", 0.5, 0, 0.5], ["F", "4e", 0.193, 0.1493, 0.4007], ["F", "4e", 0.3832, 0.719, 0.6868]], "relaxed_in": "r²SCAN+U (U = 2.3 eV on Co)", "starting_structure": "a calculated one from the Open Quantum Materials Database"}, "values": {"electron_mass_mₑ": "over 50", "electron_masses_by_direction_mₑ": {"at 2° from a": 46, "at 2° from the normal to the ab plane": "over 50", "along b": "over 50"}, "electron_density_of_states_mass_mₑ": 46, "effective_density_of_conduction_states_at_300_K_per_cm3": 7.7e+21, "conduction_bottom_at": "zone-boundary point k = (0, 0.5, 0.5)", "distance_to_the_next_conduction_band_of_its_spin_eV": 0.0, "hole_mass_mₑ": 20, "hole_masses_by_direction_mₑ": {"at 3° from c": 9.1, "along b": 37, "at 3° from the normal to the bc plane": "over 50"}, "hole_density_of_states_mass_mₑ": 17, "effective_density_of_valence_states_at_300_K_per_cm3": 1.8e+21, "valence_top_at": "zone-boundary point k = (0.5, 0.5, −0.5)", "distance_to_the_next_valence_band_of_its_spin_eV": 0.07}, "ground_state": {"method": "r²SCAN+U", "program": "dft", "energy_above_hull_meV_per_atom": 0, "magnetic_order": "antiferromagnetic"}, "notes_on_the_results": {"notes": ["Electrons, whose edge lies at the zone-boundary point k = (0, 0.5, 0.5): 46.4 mₑ at 2° from a, 170 at 2° from the normal to the ab plane and 250 along b, with a harmonic mean of 96. Their density-of-states mass, with all bands and valleys, is 45.5 mₑ. At the edge's own wavevector, the next band of its spin lies 0.07 eV higher. Among the states within 0.1 eV of the edge, that vertical distance falls to zero.", "Holes, whose edge lies at the zone-boundary point k = (0.5, 0.5, −0.5): 9.10 mₑ at 3° from c, 37.4 along b and 78 at 3° from the normal to the bc plane, with a harmonic mean of 20.1. Their density-of-states mass, with all bands and valleys, is 17.3 mₑ. At the edge's own wavevector, the next band of its spin lies 0.23 eV lower. Among the states within 0.1 eV of the edge, that vertical distance falls to about 0.07 eV.", "HSE06 puts the conduction bottom at zone-boundary point k = (0.5, 0.5, −0.5), so the electrons' masses may differ from these."], "on_the_method": {"known_error": "We have no test on magnets or on bands as narrow as its electrons' and holes', whose masses depend strongly on the functional and the U, and whose real carriers often hop as small polarons."}}, "run_times": {"this_property": ["r²SCAN+U single point with band energies, 5 runs (12 atoms, 240 k-points, spin-polarised): from 18 s (bands at 1 k-point) to 61 s (bands at 320 k-points) on 16 vCPUs (Intel Xeon), summing to 3.0 min.", "BoltzTraP2, band interpolation and Boltzmann transport (12 atoms, 10 bands, 359 irreducible k-points): 6 s on 4 vCPUs (Intel Xeon).", "Together these used 48 vCPU-minutes."]}}